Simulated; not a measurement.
{"formula": "Y3Mg3RhCuGa", "space_group": "P-6", "property": "Bader charges", "method": {"name": "r²SCAN, with Bader's analysis of the density", "program": "our DFT code", "known_error": "In our tests on over 100 crystals, our DFT code's and VASP's mean charges of an element differed by 0.01 e in the median, and by about 0.3 e at most, in perchlorates, where our DFT code's match a calculation with all the electrons."}, "notes": ["A Bader charge is not an oxidation state: in a salt it's usually smaller, and in an alloy it also counts how the atoms share the space.", "Our own script averages the atoms' charges, and gives any maximum of the density on a bond between two like atoms of a non-metal or metalloid to those atoms.", "Electrons between the atoms, as in an electride, count as an atom's unless the density has a maximum there."], "structure": {"cell": {"a": 7.534, "c": 3.945}, "sites": [["Y", "3j", 0.3145, 0.0722, 0], ["Mg", "3k", 0.0887, 0.6614, 0.5], ["Rh", "1b", 0, 0, 0.5], ["Cu", "1c", "1/3", "2/3", 0], ["Ga", "1f", "2/3", "1/3", 0.5]], "relaxed_in": "r²SCAN", "starting_structure": "a calculated one from the Open Quantum Materials Database"}, "values": {"mean_charges_e": {"Y": 1.52, "Mg": 1.3, "Rh": -3.02, "Cu": -3.03, "Ga": -2.42}, "mean_basin_volumes_Å3": {"Y": 17.6, "Mg": 8.5, "Rh": 38.1, "Cu": 39.5, "Ga": 37.9}}, "ground_state": {"method": "r²SCAN", "program": "our DFT code", "energy_above_hull_meV_per_atom": 17, "magnetic_order": "none"}, "run_times": {"this_property": ["Our DFT code, r²SCAN single point with Bader charges (9 atoms, 637 k-points): 41 s on 4 vCPUs (AMD EPYC)."]}}